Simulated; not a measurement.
{"formula": "Ba3PdGa3", "space_group": "Cmcm", "property": "plasma frequency and Fermi velocity", "method": {"name": "r²SCAN", "program": "The DFT code and BoltzTraP2 26.3.1", "known_error": "In our tests on 28 metals, its plasma frequencies missed the measured ones by 13% in the median and were mostly too high, most of all in the magnets Fe and FeSn, at 1.7 and 2.6 times the measured."}, "notes": ["BoltzTraP2 interpolated the bands from 620 irreducible k-points. The sums over the Fermi surface are at 300 K, without spin–orbit coupling. The plasma frequency is Drude's, unscreened. All electrons are taken to have one mean free path λ, which isn't calculated. Correlations that make electrons heavier are left out."], "values": {"plasma_frequency_eV": 2.32, "rms_fermi_velocity_1e5_m_per_s": 3.11, "resistivity_times_mean_free_path_1e-16_ohm_m2": 31.1, "lowest_plasma_frequency_eV": 1.91, "highest_plasma_frequency_eV": 2.85, "resistivity_times_mean_free_path_along_best_axis_1e-16_ohm_m2": 24.3, "resistivity_times_mean_free_path_along_worst_axis_1e-16_ohm_m2": 36.8}, "structure": {"cell": {"a": 4.882, "b": 11.914, "c": 14.321}, "sites": [["Ba", "4c", 0, 0.0552, 0.25], ["Ba", "8f", 0, 0.2298, 0.5988], ["Pd", "4a", 0, 0, 0], ["Ga", "4c", 0, 0.3542, 0.25], ["Ga", "8f", 0, 0.4732, 0.0836]], "relaxed_in": "r²SCAN", "starting_structure": "a calculated one from the Alexandria database"}, "ground_state": {"method": "r²SCAN", "program": "dft", "energy_above_hull_meV_per_atom": 92, "magnetic_order": "none"}, "notes_on_the_results": {"notes": ["The plasma frequency is 2.85 eV along c, 2.10 along a and 1.91 along b, with a root mean square of 2.32. On their own k-mesh, these sums have 0.63 states per eV and atom at the Fermi level.", "The resistivity times λ is 24.3 × 10⁻¹⁶ Ω m² along c, 35.4 along a and 36.8 along b, with a harmonic mean of 31.1."]}, "run_times": {"this_property": ["r²SCAN single point with band energies, 7 runs (14 atoms, 128 k-points): from 14 s (bands at 50 k-points) to 50 s (bands at 620 k-points) on 16 vCPUs (Intel Xeon), summing to 4.3 min.", "BoltzTraP2, band interpolation and Boltzmann transport, 4 runs (14 atoms, 6 bands): from 3 s (50 irreducible k-points) to 5 s (620 irreducible k-points) on 4 vCPUs (AMD EPYC), summing to 15 s.", "Together these used 71 vCPU-minutes."]}}